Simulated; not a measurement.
{"material": "amorphous SiO₂/largely crystalline HfO₂ with an oxide layer of 50% Mo and 50% Y", "family": "dipole layers between amorphous silica and largely crystalline hafnia", "design": {"dopant": "Y", "codopant": "Mo", "share": 50}, "added_cations_1e14_per_cm2": {"Mo": 3.63, "Y": 3.63}, "method": "Learned potentials made this structure. NEP89 quenched the two films, and PET-MAD relaxed them, and then, with every mass set to 25 u, melted the middle of the stack at 5000 K, held it at 3200 K for 4.5 ps, cooled it to 1400 K in 9 ps and then to 100 K, and relaxed it. r²SCAN at 500 eV (PAW, Γ point, dipole correction) then relaxed it for up to 12 steps, towards 0.12 eV/Å. Atoms tagged 0 stayed where the potentials put them, and those tagged 2 moved as one body. The undoped stacks' and crystalline oxides' values were calculated beforehand in the DFT code, with the same PAW files. A threshold shift is the vacuum step of a blank, which is the same stack with a layer of HfO₂, less this stack's.", "check_against_measurements": "This method missed its check: for six elements, differences between mean shifts were 0.32 V off, where 0.25 was allowed and predicting no change gives 0.44. That supports a large change's direction, and not its size. The other quantities are unchecked. No measured shift was compared for Mo. Measured with Y alone, in other stacks: −0.14 V for 0.1 nm of its oxide, and −0.22 V for 0.7 nm (Zheng et al., IEEE Transactions on Electron Devices, 2022).", "limits": "There is no silicon channel, gate metal or fixed charge, and the layer was put at the interface by hand. The potentials have no explicit long-range electrostatics. PET-MAD's energies favour large dipoles more than r²SCAN's do, so it probably exaggerates differences between layers. The slab's free faces can set its gap. The melt's height is fixed by an assumed volume for each oxide, which the added thickness mostly repeats.", "note": "This is one small glass. Its step scatters from glass to glass by 0.6 to 1.2 V, depending on the layer, so only the mean of many is a prediction. A state's shares are as the DFT code divides it among the atoms, and another division would give other shares.", "zero_of_the_shifts": "The blank only adds HfO₂ to HfO₂, which should shift nothing, yet its vacuum step lies 0.26 ± 0.05 V from that of the stack with no layer, for an unknown cause. So the zero of these shifts is unsure by about that much, and those from the blank were mostly more negative than the measured ones. This layer's mean shift is negative from the blank and positive from the stack with no layer, so the calculation doesn't show which way it moves a threshold.", "threshold_shift_of_all_cells_V": {"mean": -0.226, "standard_error": 0.074, "cells": 128, "mean_from_the_stack_with_no_layer": 0.039}, "r2SCAN": {"vacuum_step_hafnia_less_silica_eV": -2.31, "slab_gap_eV": 2.305, "highest_filled_state_shares": {"O": 0.95, "Si": 0.03, "Hf": 0.0, "Mo": 0.0, "Y": 0.01}, "lowest_empty_state_shares": {"O": 0.39, "Si": 0.0, "Hf": 0.02, "Mo": 0.58, "Y": 0.01}, "threshold_shift_V": 1.576, "largest_force_left_eV_per_angstrom": 0.113, "dopants": {"Mo": {"effective_coordination_number": 4.02, "oxygen_bond_angstrom": 1.799, "share_of_its_oxygens_on_Si": 0.06, "share_of_its_oxygens_on_Hf": 0.44}, "Y": {"effective_coordination_number": 4.7, "oxygen_bond_angstrom": 2.257, "share_of_its_oxygens_on_Si": 0.17, "share_of_its_oxygens_on_Hf": 0.44}}, "Si_O_Si_bridges": 46, "oxygens_on_one_Si": 4, "O_O_bonds": 0}, "structure_from_the_learned_potentials": {"cell_angstrom": [10.5, 10.5, 30.0], "elements": "O O Si O O O O O O O Si O O O Si Si O O Si Si O O Si Si O O Si O Si Si O Si Si Si Si Si O Si Si O Si O Si O O O O O Si O O O O O O Si O O O O O O O Si O O Si O O O O O O Hf Hf Hf O O O Hf O O O O O Hf O O O Hf Hf Hf O O O Hf O O O O O Hf O O O O O O O Hf O O O O Hf O Hf O O Hf Hf O O O Hf O O O O O Hf O Hf Hf Hf Hf O Hf O O O Hf O Hf O O O O O O Mo Y O O Y Mo Y O O O O Mo O O O O Y Mo O O", "tags": "10100010110100101111011010000011100011111111101011110000100000100001011122112221211122111112122221211212212122121111121221112222222111121112222111111111111111111111111111", "positions_angstrom": [[8.436, 8.835, 10.011], [10.096, 2.97, 6.087], [1.073, 9.617, 11.18], [10.276, 7.886, 8.21], [8.275, 9.634, 7.567], [0.673, 5.413, 7.329], [6.623, 6.616, 10.418], [6.567, 9.819, 5.422], [1.165, 6.303, 9.754], [0.623, 0.518, 11.863], [7.968, 6.648, 6.436], [5.822, 6.127, 12.885], [10.433, 0.871, 7.632], [6.603, 4.826, 8.428], [6.35, 7.271, 11.883], [10.237, 1.318, 6.077], [7.063, 3.939, 13.527], [10.321, 4.571, 13.664], [9.598, 1.146, 12.043], [2.337, 5.62, 10.636], [8.426, 7.992, 5.58], [3.599, 2.119, 11.173], [5.85, 4.493, 12.673], [3.906, 7.888, 7.986], [3.568, 6.65, 10.783], [9.047, 0.356, 5.453], [1.273, 0.52, 8.463], [5.052, 3.951, 6.607], [8.095, 9.594, 5.954], [8.754, 8.41, 8.519], [8.35, 4.597, 10.434], [3.818, 8.238, 10.906], [3.153, 2.692, 9.725], [2.573, 0.771, 5.923], [4.541, 2.48, 7.058], [5.128, 10.182, 6.087], [2.567, 9.079, 11.545], [0.879, 4.204, 12.558], [8.832, 8.845, 11.572], [7.789, 7.897, 12.373], [6.854, 5.053, 10.022], [5.19, 8.427, 11.758], [3.448, 2.626, 12.707], [2.847, 4.274, 9.88], [1.855, 5.44, 12.157], [2.347, 10.496, 7.358], [1.495, 6.286, 15.522], [4.578, 6.407, 7.837], [9.49, 3.491, 10.133], [0.271, 3.836, 11.062], [5.904, 4.214, 11.043], [9.147, 1.972, 10.677], [7.896, 7.128, 8.005], [5.435, 1.147, 6.769], [3.135, 2.264, 6.261], [9.962, 4.317, 7.049], [8.612, 10.324, 12.197], [4.354, 2.448, 8.664], [2.32, 7.533, 7.747], [6.473, 6.124, 6.079], [8.878, 5.3, 6.326], [1.109, 0.936, 5.242], [4.067, 8.695, 9.379], [0.96, 6.769, 8.223], [9.624, 3.639, 8.496], [4.681, 8.892, 6.973], [5.628, 5.337, 7.23], [1.852, 1.868, 9.184], [3.78, 10.468, 5.163], [10.433, 8.52, 11.621], [1.914, 2.999, 13.002], [1.024, 9.886, 9.574], [5.555, 5.682, 22.826], [6.81, 2.18, 24.407], [8.251, 3.996, 19.397], [5.614, 2.166, 20.698], [8.278, 5.685, 23.013], [5.556, 2.181, 22.825], [5.518, 0.432, 24.782], [2.841, 7.081, 18.805], [5.516, 7.437, 24.782], [1.552, 0.584, 20.737], [0.412, 3.748, 16.66], [7.309, 0.331, 17.49], [0.263, 3.933, 24.774], [9.394, 7.433, 23.3], [9.604, 9.371, 19.065], [9.87, 7.455, 21.085], [6.904, 2.251, 19.015], [2.881, 0.437, 19.232], [8.267, 0.408, 19.388], [6.812, 9.179, 24.407], [6.885, 0.459, 20.845], [3.03, 2.184, 23.022], [5.558, 9.178, 22.824], [9.392, 3.933, 23.299], [0.264, 0.432, 24.775], [6.899, 8.76, 19.268], [8.28, 9.182, 23.014], [4.337, 3.932, 21.169], [3.246, 9.202, 14.546], [4.142, 7.436, 23.312], [4.817, 0.114, 16.323], [7.959, 7.431, 24.83], [2.704, 3.933, 24.834], [4.829, 7.47, 21.053], [5.516, 3.935, 24.783], [1.564, 3.854, 20.796], [7.957, 3.933, 24.826], [1.555, 9.182, 24.407], [9.425, 2.118, 19.198], [0.262, 7.433, 24.775], [4.678, 10.0, 19.003], [9.518, 3.907, 21.14], [5.656, 5.596, 20.637], [4.115, 2.187, 19.29], [0.343, 2.205, 20.649], [0.306, 5.677, 22.818], [6.834, 3.861, 20.878], [1.556, 5.681, 24.406], [6.811, 5.683, 24.407], [10.183, 9.141, 15.385], [4.308, 0.457, 21.235], [1.808, 0.13, 17.479], [9.393, 0.434, 23.301], [3.028, 9.185, 23.022], [2.704, 0.434, 24.837], [3.028, 5.684, 23.02], [0.303, 2.181, 22.82], [7.959, 0.432, 24.829], [4.144, 0.434, 23.313], [9.596, 0.395, 21.154], [5.74, 9.072, 17.502], [0.404, 9.237, 20.637], [5.562, 9.354, 20.719], [4.144, 3.935, 23.31], [2.042, 6.521, 20.547], [3.04, 3.898, 19.458], [4.311, 5.522, 19.168], [0.305, 9.178, 22.82], [8.276, 2.182, 23.013], [1.557, 2.182, 24.406], [2.702, 7.433, 24.835], [0.349, 5.635, 20.731], [9.828, 5.366, 18.985], [2.078, 5.16, 18.134], [2.187, 8.957, 19.623], [9.919, 1.207, 16.382], [7.238, 5.847, 19.363], [1.013, 7.365, 17.806], [0.974, 1.83, 16.878], [1.529, 8.715, 16.066], [7.394, 8.332, 16.65], [4.414, 3.849, 13.096], [8.335, 10.045, 15.376], [6.794, 2.256, 16.992], [8.783, 3.506, 14.624], [4.008, 1.34, 13.602], [9.45, 1.885, 13.433], [1.998, 1.884, 15.549], [4.109, 7.914, 17.435], [4.532, 10.386, 14.576], [5.221, 2.838, 16.813], [9.459, 6.137, 16.542], [1.64, 2.323, 18.728], [7.31, 1.707, 15.362], [8.597, 7.388, 18.323], [0.614, 5.602, 16.841], [7.933, 3.674, 17.161], [6.077, 9.741, 14.138]]}, "structure_after_r2SCAN": {"cell_angstrom": [10.5, 10.5, 30.0], "elements": "O O Si O O O O O O O Si O O O Si Si O O Si Si O O Si Si O O Si O Si Si O Si Si Si Si Si O Si Si O Si O Si O O O O O Si O O O O O O Si O O O O O O O Si O O Si O O O O O O Hf Hf Hf O O O Hf O O O O O Hf O O O Hf Hf Hf O O O Hf O O O O O Hf O O O O O O O Hf O O O O Hf O Hf O O Hf Hf O O O Hf O O O O O Hf O Hf Hf Hf Hf O Hf O O O Hf O Hf O O O O O O Mo Y O O Y Mo Y O O O O Mo O O O O Y Mo O O", "tags": "10100010110100101111011010000011100011111111101011110000100000100001011122112221211122111112122221211212212122121111121221112222222111121112222111111111111111111111111111", "positions_angstrom": [[8.428, 8.832, 10.016], [10.096, 2.97, 6.087], [1.053, 9.596, 11.168], [10.276, 7.886, 8.21], [8.275, 9.634, 7.567], [0.673, 5.413, 7.329], [6.641, 6.597, 10.429], [6.567, 9.819, 5.422], [1.151, 6.314, 9.757], [0.604, 0.483, 11.882], [7.968, 6.648, 6.436], [5.772, 6.126, 12.879], [10.433, 0.871, 7.632], [6.603, 4.826, 8.428], [6.33, 7.257, 11.879], [10.237, 1.318, 6.077], [6.967, 3.911, 13.477], [10.207, 4.584, 13.601], [9.582, 1.117, 12.032], [2.311, 5.615, 10.635], [8.426, 7.992, 5.58], [3.567, 2.117, 11.163], [5.758, 4.495, 12.645], [3.906, 7.888, 7.986], [3.552, 6.631, 10.787], [9.047, 0.356, 5.453], [1.273, 0.52, 8.463], [5.052, 3.951, 6.607], [8.095, 9.594, 5.954], [8.754, 8.41, 8.519], [8.28, 4.503, 10.452], [3.801, 8.218, 10.892], [3.141, 2.691, 9.71], [2.573, 0.771, 5.923], [4.541, 2.48, 7.058], [5.128, 10.182, 6.087], [2.548, 9.057, 11.525], [0.799, 4.219, 12.523], [8.818, 8.817, 11.576], [7.762, 7.888, 12.391], [6.817, 5.028, 10.023], [5.175, 8.413, 11.737], [3.36, 2.647, 12.677], [2.818, 4.27, 9.882], [1.796, 5.448, 12.148], [2.347, 10.496, 7.358], [1.303, 6.213, 15.286], [4.578, 6.407, 7.837], [9.453, 3.449, 10.114], [0.224, 3.839, 11.029], [5.805, 4.232, 11.017], [9.153, 1.916, 10.65], [7.896, 7.128, 8.005], [5.435, 1.147, 6.769], [3.135, 2.264, 6.261], [9.962, 4.317, 7.049], [8.592, 10.292, 12.222], [4.354, 2.448, 8.664], [2.32, 7.533, 7.747], [6.473, 6.124, 6.079], [8.878, 5.3, 6.326], [1.109, 0.936, 5.242], [4.063, 8.691, 9.379], [0.96, 6.769, 8.223], [9.624, 3.639, 8.496], [4.681, 8.892, 6.973], [5.628, 5.337, 7.23], [1.839, 1.871, 9.178], [3.78, 10.468, 5.163], [10.42, 8.495, 11.622], [1.827, 3.013, 12.965], [1.007, 9.885, 9.572], [5.174, 5.619, 22.6], [6.429, 2.117, 24.181], [7.893, 3.936, 19.175], [5.259, 2.106, 20.463], [7.897, 5.621, 22.786], [5.175, 2.118, 22.599], [5.137, 0.368, 24.556], [2.543, 7.026, 18.586], [5.135, 7.374, 24.555], [1.184, 0.516, 20.495], [0.13, 3.66, 16.406], [6.972, 0.273, 17.286], [-0.118, 3.87, 24.547], [9.013, 7.37, 23.074], [9.298, 9.316, 18.836], [9.508, 7.392, 20.851], [6.555, 2.183, 18.802], [2.555, 0.359, 19.013], [7.911, 0.32, 19.19], [6.431, 9.116, 24.181], [6.522, 0.41, 20.651], [2.649, 2.12, 22.795], [5.177, 9.115, 22.597], [9.012, 3.87, 23.073], [-0.117, 0.369, 24.548], [6.615, 8.735, 19.088], [7.899, 9.119, 22.787], [3.966, 3.87, 20.948], [3.078, 9.1, 14.325], [3.761, 7.372, 23.085], [4.502, 0.03, 16.166], [7.578, 7.368, 24.604], [2.324, 3.87, 24.607], [4.461, 7.41, 20.805], [5.136, 3.872, 24.556], [1.188, 3.78, 20.568], [7.576, 3.87, 24.599], [1.174, 9.118, 24.181], [9.07, 2.041, 18.99], [-0.118, 7.37, 24.548], [4.373, 9.945, 18.781], [9.147, 3.846, 20.919], [5.302, 5.537, 20.409], [3.768, 2.132, 19.059], [-0.019, 2.132, 20.422], [-0.075, 5.614, 22.591], [6.464, 3.801, 20.654], [1.175, 5.617, 24.18], [6.43, 5.62, 24.18], [9.964, 9.062, 15.133], [3.934, 0.389, 21.006], [1.523, 0.044, 17.258], [9.012, 0.37, 23.075], [2.647, 9.122, 22.795], [2.323, 0.37, 24.61], [2.647, 5.621, 22.794], [-0.078, 2.118, 22.593], [7.578, 0.368, 24.602], [3.763, 0.37, 23.086], [9.23, 0.317, 20.936], [5.482, 9.01, 17.298], [0.064, 9.175, 20.408], [5.214, 9.298, 20.492], [3.763, 3.872, 23.084], [1.688, 6.415, 20.293], [2.681, 3.833, 19.246], [3.981, 5.436, 18.937], [-0.076, 9.115, 22.593], [7.895, 2.119, 22.787], [1.176, 2.119, 24.179], [2.321, 7.37, 24.608], [-0.017, 5.568, 20.51], [9.485, 5.298, 18.762], [1.776, 5.086, 17.884], [1.879, 8.884, 19.435], [9.598, 1.094, 16.247], [6.9, 5.802, 19.16], [0.755, 7.304, 17.544], [0.67, 1.728, 16.662], [1.309, 8.604, 15.762], [7.151, 8.275, 16.475], [4.322, 3.865, 13.086], [8.124, 9.97, 15.124], [6.517, 2.19, 16.76], [8.684, 3.488, 14.572], [3.864, 1.343, 13.575], [9.404, 1.878, 13.401], [1.64, 1.731, 15.294], [3.846, 7.848, 17.251], [4.336, 10.307, 14.416], [4.948, 2.762, 16.54], [9.231, 6.096, 16.294], [1.3, 2.246, 18.503], [7.091, 1.644, 15.162], [8.318, 7.315, 18.118], [0.373, 5.529, 16.569], [7.639, 3.624, 16.991], [5.916, 9.691, 14.047]]}, "run_times": ["melt and quench of 2 cells with the learned potential PET-MAD, 64 runs (170 atoms): 2,051 to 5,493 s each on 4 vCPUs (AMD EPYC, Intel Xeon).", "r²SCAN relaxation, 128 runs (170 atoms): 131 to 1,350 s each on 16 vCPUs (AMD EPYC, Intel Xeon).", "HSE06 single point, 4 runs (170 atoms): 487 to 845 s each on 16 vCPUs (AMD EPYC, Intel Xeon)."]}